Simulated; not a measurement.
{"formula": "Cr2NiPt9", "space_group": "P4/mmm", "property": "Bader charges", "method": {"name": "r²SCAN, with Bader's analysis of the density", "program": "our DFT code", "known_error": "In our tests on over 100 crystals, our DFT code's and VASP's mean charges of an element differed by 0.01 e in the median, and by about 0.3 e at most, in perchlorates, where our DFT code's match a calculation with all the electrons."}, "notes": ["Sites are numbered by element in the order of the structure's list, and are given only where an element's atoms differ by 0.05 e or more.", "A Bader charge is not an oxidation state: in a salt it's usually smaller, and in an alloy it also counts how the atoms share the space.", "Our own script averages the atoms' charges, and gives any maximum of the density on a bond between two like atoms of a non-metal or metalloid to those atoms.", "Electrons between the atoms, as in an electride, count as an atom's unless the density has a maximum there.", "The values leave out spin–orbit coupling.", "The remaining notes are on the crystal's structure and ground state.", "r²SCAN puts the magnetic metals Cr, Fe and Co too low in energy beside many of their compounds, so one that has been made can seem unstable, most of all where that element is among its competing phases.", "r²SCAN can give a metal moments that are too large, or that the real one lacks, and can choose the wrong order."], "structure": {"cell": {"a": 3.889, "c": 11.636}, "sites": [["Cr", "2g", 0, 0, 0.3304], ["Ni", "1a", 0, 0, 0], ["Pt", "1c", 0.5, 0.5, 0], ["Pt", "2e", 0, 0.5, 0.5], ["Pt", "2h", 0.5, 0.5, 0.3319], ["Pt", "4i", 0, 0.5, 0.1642]], "relaxed_in": "r²SCAN", "starting_structure": "a calculated one from the Alexandria database"}, "values": {"mean_charges_e": {"Cr": 1.2, "Ni": 0.53, "Pt": -0.33}, "charges_of_unlike_sites_e": {"Pt1": -0.2, "Pt2": -0.39, "Pt3": -0.39, "Pt4": -0.29}, "mean_basin_volumes_Å3": {"Cr": 9.4, "Ni": 10.0, "Pt": 16.4}}, "ground_state": {"method": "r²SCAN", "program": "our DFT code", "energy_above_hull_meV_per_atom": 6, "magnetic_order": "antiferromagnetic"}, "run_times": {"this_property": ["Our DFT code, r²SCAN single point with Bader charges (24 atoms, 243 k-points, spin-polarised): 97 s on 16 vCPUs (AMD EPYC)."]}}